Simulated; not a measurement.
{"formula": "Ca3ZrSi2O9", "space_group": "P2_1/c", "property": "point defect", "of": {"defect": "Ca vacancy", "site": ["Ca", "4e", 0.3646, 0.0788, 0.3871]}, "method": {"name": "DD-RSH-CAM supercell at one k-point, with the atoms held where r²SCAN left them after a search in PBEsol, and corrected for its size", "program": "VASP 6.6.1, with our DFT code for the band gap and the permittivities, and pydefect 0.10.1 for the correction"}, "notes": ["Each charge's spin was chosen at a k-point that splits degenerate levels, and in PBEsol unless another came close there, so a higher one may be the true one. Only the nearest neighbours are listed, so longer bonds may be left out.", "The remaining notes are on the crystal's structure and ground state.", "The gap in r²SCAN is typically 20 to 30% too narrow, by our tests."], "caution": "Some of these results are doubtful; see the notes after them.", "structure": {"cell": {"a": 7.374, "b": 10.181, "c": 10.425, "beta": 91.09}, "sites": [["Ca", "4e", 0.1183, 0.1721, 0.0883], ["Ca", "4e", 0.3646, 0.0788, 0.3871], ["Ca", "4e", 0.3732, 0.6955, 0.4003], ["Zr", "4e", 0.1228, 0.5643, 0.1149], ["Si", "4e", 0.1674, 0.6234, 0.6833], ["Si", "4e", 0.4017, 0.1352, 0.809], ["O", "4e", 0.0856, 0.0047, 0.2532], ["O", "4e", 0.095, 0.111, 0.511], ["O", "4e", 0.1063, 0.7363, 0.2436], ["O", "4e", 0.1418, 0.6191, 0.5308], ["O", "4e", 0.3061, 0.5002, 0.2631], ["O", "4e", 0.3425, 0.6083, 0.0154], ["O", "4e", 0.3557, 0.235, 0.2246], ["O", "4e", 0.3792, 0.1679, 0.9585], ["O", "4e", 0.3834, 0.6063, 0.7265]], "relaxed_in": "r²SCAN", "starting_structure": "a measured one from the Crystallography Open Database"}, "values": {"host_band_gap_eV": 8.35, "stable_charges": null, "transition_levels": [{"charges": "+4/+3", "above_valence_band_eV": 0.86, "below_conduction_band_eV": 7.49}, {"charges": "+3/+2", "above_valence_band_eV": 1.25, "below_conduction_band_eV": 7.1}, {"charges": "+2/+1", "above_valence_band_eV": 2.33, "below_conduction_band_eV": 6.03}, {"charges": "+1/-2", "above_valence_band_eV": null, "below_conduction_band_eV": null}]}, "ground_state": {"method": "r²SCAN", "program": "our DFT code", "energy_above_hull_meV_per_atom": 0, "magnetic_order": "none"}, "notes_on_the_results": {"notes": ["Charges from +4 to −2 were calculated, in a supercell of 120 atoms whose images lie 12.6 Å apart. There, at one mean-value k-point, away from Γ, VASP relaxed 56 defect structures with PBEsol, and then, with r²SCAN, the best at each charge that the defect held. A relaxation stops, often at its first step in the second functional, once it is predicted to gain under 4 meV more in the first or 8 meV in the second, and that gain is counted. One that runs out of steps may have up to 50 meV left. The size correction (after Kumagai and Oba) uses a static permittivity of 10.1 to 12.6 by axis. Of three sites it is on the one that is lowest at a charge of −2, by 0.45 and 0.99 eV in PBEsol. Its other charges were started only there, and on another site its levels may differ.", "VASP then ran DD-RSH-CAM on eight of the defect's structures and on the perfect cell, with the atoms held. Those are the states that were stable in r²SCAN or might become so, and the hybrid hasn't tested any other charge. The valence-band top is the perfect cell's highest level, moved by r²SCAN's step from its k-point to the true top, and the gap of 8.4 eV is DD-RSH-CAM's by our DFT code. DD-RSH-CAM's share of exact exchange falls from 100% at short range to 32% at long range, which is the inverse of the crystal's electronic permittivity, and is half way between at 0.3 Å. Where a band edge is made of d levels whose shell isn't full, DD-RSH-CAM's gap can be far too wide: by 1 to 3 eV in the monoxides from MnO to NiO (Liu et al., 2020, J. Phys.: Condens. Matter 32, 015502). In our tests it is 0.7 eV too wide in TiO₂, whose shell is empty, and in LiCoO₂, whose cobalt has no moment, it is 6.5 eV where HSE06 gives 4.2.", "The study in r²SCAN has these doubts. The closed shell at a charge of 0 came out unstable beside a stable open one, from whose structure it wasn't started. So a lower form or spin of it may have been missed, and its energy and levels aren't settled. By this method a hole also traps itself in the perfect crystal, by 0.93 eV, so no more than the rest of its depth binds it to the defect. The hybrid ran only on its structures, so a level beside a charge of 0 isn't settled here either.", "As the Fermi level rises through the gap, the defect's charge seems to go from +4 to +3, then +2, then +1, then −2. (+4/+3) lies 0.86 eV above the valence-band top and 7.49 eV below the conduction-band bottom. (+3/+2) lies 1.25 eV above the valence-band top and 7.10 eV below the conduction-band bottom. (+2/+1) lies 2.33 eV above the valence-band top and 6.03 eV below the conduction-band bottom. (+1/−2) isn't settled, and came out 2.83 eV above the valence-band top and 5.52 eV below the conduction-band bottom. It takes more than one electron at once (negative U), and there the charge 0 lies 0.02 eV higher and −1 lies 0.25 eV higher.", "Counting from the valence-band top, the study from r²SCAN's energies, in HSE06's gap of 6.3 eV, has (+4/+3) at 0.04 eV; (+3/+2) at 0.08 eV; (+2/+1) at 1.03 eV; (+1/−1) unsettled at 1.15 eV; (−1/−2) at 1.86 eV. That puts (+4/+3) 6.29 eV, (+3/+2) 6.26 eV, (+2/+1) 5.30 eV and (−1/−2) 4.48 eV below HSE06's conduction-band bottom. That study's energy at a charge of −1 isn't plain r²SCAN's, whose self-interaction tends to spread a carrier. The trapped hole's energy is taken from its orbital, as calculated in the same structure without that carrier. Not all of that study's levels are settled.", "At a charge of −2, its 7 nearest O (at first 2.32 to 2.69 Å away) move by up to 0.4 Å outwards. At a charge of +1, with one unpaired electron and 96% of the atoms' spin on two O, one O atom nearby moves 2.9 Å, into the empty site, and then has 1 O at 1.34 Å. At a charge of +2, with two unpaired electrons and 96% of the atoms' spin on two O, one O atom nearby moves 1.6 Å towards the site, and then has 1 O at 1.25 Å, while 3 other O atoms move 0.8 to 1.0 Å towards the site. At a charge of +3, with one unpaired electron and 83% of the atoms' spin on two O, one O atom nearby moves 2.5 Å, into the empty site, and then has 2 O at 1.38 Å. At a charge of +4, one O atom nearby moves 2.6 Å, into the empty site, and then has 1 O at 1.29 Å, while one other O atom moves 2.2 Å towards the site, and 3 atoms have between them formed 2 O–O bonds of 1.29 to 1.47 Å.", "At a charge of +2, DD-RSH-CAM leaves a force of 4.8 eV/Å, net of any in the perfect cell, on an atom, so that state might gain up to some tenths of an eV by relaxing. With self-interaction taken out, the study in r²SCAN traps a hole 1.86 eV from the valence-band top, at a charge of −1. Methods can differ by half an eV or more on such a carrier, even on one structure.", "At a charge of +3 at least one starting structure didn't settle, or rearranged the whole cell, and is left out. At a charge of 0 or above, the vacancy's holes can bond the anions around it in many ways. So further starting structures brought those anions together, or moved one towards the empty site. The most promising new structures, if any, were also relaxed in r²SCAN, and count where it finds them clearly lower. A still lower one isn't ruled out.", "In the study in r²SCAN, the last hole at a charge of +4, +3 and +2 is bound hardly more deeply, if at all, than one that traps itself in the perfect crystal, which gains 0.93 eV with its self-interaction avoided. So it may belong or pass to the host, and those charges may not be stable."], "on_the_method": {"known_error": "This sort of defect wasn't checked systematically, but donors' levels deeper than 0.1 eV were 0.4 eV from measured ones on average, and anion vacancies' 0.2 eV."}}, "run_times": {"this_property": ["Our DFT code, r²SCAN DFPT permittivity and Born charges with their ground state (60 atoms, 12 k-points, further k-points of its own for the field's response): 42 s on 16 vCPUs (AMD EPYC).", "Our DFT code, RPA@r²SCAN dielectric matrix at one q-point with its ground state (60 atoms, 2 k-points, 3,264 empty bands, 100 eV screening cutoff): 8.1 min on 16 vCPUs (AMD EPYC).", "Our DFT code, DD-RSH-CAM single point (60 atoms, 12 k-points): 5.3 min on 32 vCPUs (AMD EPYC).", "Our DFT code, DD-RSH-CAM's screened stand-in single point with band energies (60 atoms, 12 k-points, bands at 4 k-points): 7.5 min on 32 vCPUs (AMD EPYC).", "Our DFT code, r²SCAN single point (60 atoms, 12 k-points): 11 s on 16 vCPUs (AMD EPYC).", "Our DFT code, HSE06 single point with band energies (60 atoms, 12 k-points, bands at 4 k-points): 5.7 min on 32 vCPUs (AMD EPYC).", "Our DFT code, r²SCAN single point with band energies (60 atoms, 36 k-points, bands at 4 k-points): 20 s on 16 vCPUs (AMD EPYC).", "Our DFT code, r²SCAN DFPT Γ-point phonons, permittivity and Born charges with their ground state (60 atoms, 12 k-points, further k-points of its own for the field's response): 5.7 min on 16 vCPUs (AMD EPYC).", "pydefect, finite-size charge corrections, 60 runs: 2 to 4 s each on 4 vCPUs, summing to 2.6 min.", "Its runs, timed or not, include those on the perfect crystal, and the semilocal search for the defect's structures."]}}